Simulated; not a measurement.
{"formula": "Mg2MnRh3", "space_group": "Cmmm", "property": "relaxed structure and formation energy", "method": {"name": "r²SCAN", "program": "dft", "known_error": "On magnetic metals in our tests, it missed measured formation enthalpies by 0.08 eV per atom and volumes by 2% on average. Its competing phases and elements may have used any of our builds. Put on one zero, their energies agreed within 0.13 meV per atom in nine of ten, but about one magnetic run in fifty ended in another state."}, "notes": ["A learned potential took the relaxation's first steps, and DFT finished it. No distortion of lower symmetry was looked for, except any that an order of spins or orbitals brings, so the crystal may be unstable against one.", "The hull is built from a list of measured and predicted phases of these elements, in the same method. Most of those were relaxed by a learned potential and then loosely by DFT, which in a few left the potential's cell as it was.", "In our tests the cohesive energies of 22 transition metals missed by 0.4 eV per atom on average, and a compound carries its elements' errors in proportion.", "The states at the Fermi level are averaged over about 0.1 eV.", "A label such as Mg1 counts that element's sites, in the structure's order.", "The formation energy is relative to hcp Mg, antiferromagnetic δ-Mn (lower in r²SCAN than its usual form) and fcc Rh.", "Our list of phases has no other structure of this formula, so none was compared.", "r²SCAN can give a metal moments that are too large, or that the real one lacks, and can choose the wrong order."], "values": {"formation_energy_eV_per_atom": -0.474, "energy_above_hull_meV_per_atom": 0, "cohesive_energy_eV_per_atom": 4.3, "band_gap_eV": 0.0, "states_at_fermi_level_per_eV_per_atom": 0.47, "unenhanced_sommerfeld_coefficient_mJ_per_K2_per_mol_of_atoms": 1.11, "density_g_per_cm3": 7.93, "volume_Å3_per_atom": 14.38, "magnetic_order": "antiferromagnetic", "kind_of_order_is_decided_in_this_method": true, "net_moment_μB_per_formula_unit": 0.0, "dimensions_of_bonding": 3, "is_polar": false, "nearest_neighbours_Å": {"Mn–Rh": 2.6, "Mg–Rh": 2.63}, "neighbours": {"Mg1": "8 Rh (4 at 2.68 and 4 at 2.71 Å) and 6 Mg at 3.06 Å", "Mg2": "8 Rh (4 at 2.63 and 4 at 2.65 Å), 2 Mg at 3.06 Å and 4 Mn at 3.06 Å", "Mg3": "8 Rh (2 at 2.66, 2 at 2.67 and 4 at 2.68 Å), 2 Mn at 3.06 Å and 4 Mg (2 at 3.06 and 2 at 3.08 Å)", "Mn": "8 Rh (2 at 2.60, 2 at 2.62 and 4 at 2.63 Å), 4 Mg at 3.06 Å and 2 Mn at 3.08 Å", "Rh1": "2 Mn at 2.62 Å, 6 Mg (2 at 2.63, 2 at 2.67 and 2 at 2.68 Å) and 6 Rh (1 at 2.97, 4 at 3.09 and 1 at 3.15 Å)", "Rh2": "3 Mn (1 at 2.60 and 2 at 2.63 Å), 5 Mg at 2.65 to 2.71 Å and 6 Rh at 2.96 to 3.15 Å"}, "lowest_mixture_of_other_formulas": [{"formula": "Mg5MnRh6", "space_group": "Cmmm", "share_of_atoms": 0.5, "formation_energy_eV_per_atom": -0.473, "structure_is_from": "Alexandria"}, {"formula": "MgMnRh2", "space_group": "Fm-3m", "share_of_atoms": 0.5, "formation_energy_eV_per_atom": -0.469, "structure_is_from": "the Materials Project"}], "energy_above_that_mixture_meV_per_atom": -3}, "structure": {"cell": {"a": 4.34, "b": 13.004, "c": 6.117}, "sites": [["Mg", "2a", 0, 0, 0], ["Mg", "2d", 0, 0, 0.5], ["Mg", "4i", 0, 0.3338, 0], ["Mn", "4j", 0, 0.3339, 0.5], ["Rh", "4l", 0, 0.5, 0.2572], ["Rh", "8n", 0, 0.1692, 0.2577]], "relaxed_in": "r²SCAN", "before_relaxation": {"source": "a guess, made by putting other elements into another crystal's structure, and relaxing or resizing it with learned potentials", "space_group": "Cmmm", "cell": {"a": 4.333, "b": 12.991, "c": 6.145}, "sites": [["Mg", "2a", 0, 0, 0], ["Mg", "2d", 0, 0, 0.5], ["Mg", "4i", 0, 0.3331, 0], ["Mn", "4j", 0, 0.3345, 0.5], ["Rh", "4l", 0, 0.5, 0.2559], ["Rh", "8n", 0, 0.1694, 0.2595]]}}, "notes_on_the_results": {"notes": ["The relaxed crystal is itself among the listed phases, one built by analogy with a form of Mg₂TiRh₃."]}, "run_times": {"relaxation_and_ground_state": ["The learned potential PET-OMat, first guess at the structure, which DFT may not use (12 atoms): 8 s on 4 vCPUs (AMD EPYC).", "r²SCAN single point (12 atoms, 48 k-points, spin-polarised): 13 s on 4 vCPUs (AMD EPYC).", "r²SCAN single point, 18 runs (spin-polarised): from 10 s (12 atoms, 320 k-points, light settings) to 42 s (24 atoms, 192 k-points, light settings) on 16 vCPUs (AMD EPYC), summing to 6.4 min.", "r²SCAN relaxation, 3 runs (spin-polarised): from 16 s (12 atoms, 216 k-points, 5 steps) to 50 s (24 atoms, 288 k-points, 4 steps) on 16 vCPUs (AMD EPYC), summing to 1.7 min.", "r²SCAN single point with band energies (24 atoms, 288 k-points, bands at 114 k-points, spin-polarised): 74 s on 16 vCPUs (AMD EPYC).", "Together these used 2.5 vCPU-hours."]}}